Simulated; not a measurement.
{"series": "Selective deposition: Ru(PhEt)(Et-chd) [(1-ethyl-1,4-cyclohexadiene)(ethylbenzene)ruthenium], with no inhibitor, on two surfaces. The first is each member in turn, and the second is amorphous SiO₂ with 4.1 OH per nm²", "what_changes": "the first surface", "about": "These values are gathered from the members' own records, and the series may have further members that aren't given here. A pair of members is compared in the methods that have both. The methods disagree on it if two put it in opposite orders, each by more than any stated margin, and it's otherwise too close to tell if one is within that margin. Signs are counted likewise. A percentage is null where the mean size is within the margin. Agreement between methods doesn't show that they're right.", "quantities": [{"quantity": "the precursor's binding energy on the first clean surface less that on the second, in eV, which is negative where the first binds it more strongly", "methods_and_checks": ["Plane-wave PAW DFT, on periodic slabs. Learned potentials quenched any glass and proposed the poses and paths, and r²SCAN+rVV10 refined the lowest, so it gives the structures, bond lengths and charges. The other functionals' energies are single points on those structures, with hybrids only where the slab has a gap. A lower pose or path may exist, and only a few sorts of first reaction were searched. This method's transition states missed our check against measurements: r²SCAN+rVV10 put 18 of 19, mostly of small molecules on silicon and metals, lower against the gas than experiments do, and was off by 0.38 eV on average (76% of their mean size, or 3.7 decades in a rate at 250 °C), and rev-vdW-DF2 by 0.30 eV (59%). A second check judged r²SCAN+rVV10's mean errors by pass marks that we fixed beforehand. Its measurements are mostly of small molecules, and its desorptions mostly of weakly bound ones, near 200 K. The 55 free-energy barriers to desorption from metals were 22% off, mostly too high, which passes, but is no better than guessing one value for all (rev-vdW-DF2 was 30% off, mostly too low, and misses). Without Au and Ag r²SCAN+rVV10's error is 32%, which would miss. The 31 on bare oxides and graphite were 18% off, which passes (rev-vdW-DF2 was 29% off, and misses). The 20 prefactors of desorption were 1.5 decades off, mostly too high, which only just passes, but is no better than guessing one value for all. The 16 free-energy barriers to a first reaction on metals were 26% off, mostly too low, which misses (rev-vdW-DF2 was 26% off, mostly too low, and misses). The 14 free-energy barriers to a layer's decomposition on metals were 51% off, mostly too high, which misses, and is no better than guessing one value for all (rev-vdW-DF2 was 50% off, and misses). The worst was four times too high, in a perfect layer that left its fragments no free site, and 3 more layers gave no value. The 10 chances that a precursor reacts at a collision were 4.2 decades off, too high in 8, which misses, and is no better than guessing one value for all (rev-vdW-DF2 was 4.0 decades off, too high in 8, and misses). About half of those references are our estimates from the dose that saturates a face, whereas the calculation is for its best site. The 12 chances that H₂ or CH₄ reacts at a collision with a metal were 1.6 decades off, too high in 12, which passes (rev-vdW-DF2 was 1.0 decades off, too high in 10, and passes). The 43 full layers' densities were 27% off, which misses. On metals the outcome was right for 42 of 43 molecules that react on heating, and 18 of 27 that leave whole, which misses. Another 5 of its slowest cases hadn't ended. No rate was checked for a precursor of Mo, Ru or Hf, on a native oxide, or for any precursor on a layer. These are calculated steps on ideal slabs, and no forecast of whether or where a film grows, even where the methods agree. A rule that we built on such steps called 22 of 50 published cases of selective deposition rightly (44%), where always saying “no selectivity” gets 25."], "members": [{"member": "Cu₂O(100) with 5.6 bridging OH per nm² (a model of copper's native oxide)", "note": "Its binding on oxidised Cu has these doubts. The bound molecule comes within 2.4 Å of its periodic image, so its energy includes that contact. Its binding on SiO₂ has these doubts. ", "r²SCAN+rVV10": 0.06, "rev-vdW-DF2": 0.22, "optB88-vdW": 0.31, "HSE06-D3(BJ)": 0.0}, {"member": "Ru(0001), with a full layer of H in fcc hollows", "note": "Its binding on H-covered Ru has these doubts. The bound molecule comes within 2.5 Å of its periodic image, so its energy includes that contact. A ligand's leaving with one of the face's H wasn't among the sorts that were searched, and its top might be lower. Its binding on SiO₂ has these doubts. ", "r²SCAN+rVV10": 0.03, "rev-vdW-DF2": 0.09, "optB88-vdW": 0.2}, {"member": "Ru(0001), with a quarter layer of O in hcp hollows (2×2)", "note": "Its binding on O-covered Ru has these doubts. The bound molecule comes within 2.8 Å of its periodic image, so its energy includes that contact. The lowest pose, at -2.03 eV in r²SCAN+rVV10, has one of the molecule's own bonds open. It isn't taken as the bound molecule, as a reaction's path opens such a bond on its way. That can be easy, and a molecule that settles in that pose is held more firmly, and may face higher barriers, than is given. Its binding on SiO₂ has these doubts. ", "r²SCAN+rVV10": -0.56, "rev-vdW-DF2": -0.35, "optB88-vdW": -0.17}, {"member": "Si(100)-(2×1), with one Cl on each dimer atom", "note": "Its binding on Cl-terminated Si has these doubts. The bound molecule comes within 2.4 Å of its periodic image, so its energy includes that contact. In r²SCAN+rVV10 the bound molecule closes the slab's gap, so part of an electron has probably moved between them, and the binding may depend more than usual on the cell and the functional. Its binding on SiO₂ has these doubts. ", "r²SCAN+rVV10": 0.53, "rev-vdW-DF2": 0.45, "optB88-vdW": 0.57, "HSE06-D3(BJ)": 0.61}, {"member": "Si(100)-(2×1), with one H on each dimer atom", "note": "Its binding on H-terminated Si has these doubts. Its binding on SiO₂ has these doubts. Our H-terminated Si(100) is taken to keep all its H, but a dimer's loss of H₂ costs only 2.2 eV on average in r²SCAN+rVV10. So a hot face has some bare dimers, whose reactions are left out, and can outweigh those that are given.", "r²SCAN+rVV10": 0.63, "rev-vdW-DF2": 0.51, "optB88-vdW": 0.68, "HSE06-D3(BJ)": 0.56}, {"member": "Si(100)-(2×1), with one OH and one H on each dimer, and every OH on the same side of the row", "note": "Its binding on hydroxylated Si has these doubts. The bound molecule comes within 2.4 Å of its periodic image, so its energy includes that contact. The search for poses also met a reacted state (Ru(PhEt)(Et-chd) → RuC₁₆H₂₂(H)*, with what it took from the face in brackets) at about -1.1 eV in r²SCAN+rVV10, below the bound molecule and every product on the surface that is given. No path to it is given, so the molecule may be held more firmly than these values and rates suggest. Its binding on SiO₂ has these doubts. ", "r²SCAN+rVV10": 0.37, "rev-vdW-DF2": 0.29, "optB88-vdW": 0.43, "HSE06-D3(BJ)": 0.39}, {"member": "TiN(111), with a full layer of O in the places of the next N, and H on one O in three", "note": "Its binding on oxidised TiN has these doubts. The bound molecule comes within 2.5 Å of its periodic image, so its energy includes that contact. Its binding on SiO₂ has these doubts. Our oxidised TiN ends in a closed, ordered layer, in which each O is bonded to three Ti, with no terminal OH or open Ti. In r²SCAN+rVV10 at 250 °C, eight inhibitors reacted 3 to 26 decades more slowly on it than on our amorphous TiO₂, so a real, disordered oxide on TiN may be far more reactive.", "r²SCAN+rVV10": -0.14, "rev-vdW-DF2": -0.08, "optB88-vdW": -0.06}, {"member": "a disordered RuO₂ layer on Ru(0001), with 3.8 OH per nm² (a model of ruthenium's native oxide)", "note": "Its binding on oxidised Ru has these doubts. The face has rearranged under the bound molecule, in that 2 of its Ru–O bonds parted. The binding includes that, and no barrier to it was searched for. The lowest pose, at -2.21 eV in r²SCAN+rVV10, has one of the molecule's own bonds open. It isn't taken as the bound molecule, as a reaction's path opens such a bond on its way. That can be easy, and a molecule that settles in that pose is held more firmly, and may face higher barriers, than is given. Its binding on SiO₂ has these doubts. ", "r²SCAN+rVV10": -0.78, "rev-vdW-DF2": -0.45, "optB88-vdW": -0.54}, {"member": "amorphous MoO₃ with 4.1 OH per nm² (a model of molybdenum's native oxide)", "note": "Its binding on oxidised Mo has these doubts. D3's coefficients for Mo switch near these structures, by a step of about 0.18 eV for each such atom, so HSE06-D3(BJ)'s values are less sure. Its binding on SiO₂ has these doubts. ", "r²SCAN+rVV10": -1.07, "rev-vdW-DF2": -0.72, "optB88-vdW": -0.84, "HSE06-D3(BJ)": -0.85}, {"member": "amorphous Si₃N₄ with 4.3 NH₂ and 4.3 NH per nm²", "note": "Its binding on Si₃N₄ has these doubts. The bound molecule comes within 2.9 Å of its periodic image, so its energy includes that contact. Its binding on SiO₂ has these doubts. ", "r²SCAN+rVV10": 0.26, "rev-vdW-DF2": 0.25, "optB88-vdW": 0.37, "HSE06-D3(BJ)": 0.19, "ωB97M-V": 0.24}, {"member": "amorphous WO₃ with 4.1 OH per nm² (a model of tungsten's native oxide)", "note": "Its binding on oxidised W has these doubts. The bound molecule comes within 3.0 Å of its periodic image, so its energy includes that contact. In r²SCAN+rVV10 both the bound molecule and the face have gained spin, so an electron has probably moved between them, and the binding includes that. The bound molecule is an ion, with a Bader charge of +0.6 e and no bond to the face. D3's coefficients for W switch near these structures, by a step of about 0.13 eV for each such atom, so HSE06-D3(BJ)'s values are less sure. Its binding on SiO₂ has these doubts. ", "r²SCAN+rVV10": 0.03, "rev-vdW-DF2": 0.1, "optB88-vdW": 0.07, "HSE06-D3(BJ)": 0.18}, {"member": "bare Co(0001)", "note": "Its binding on Co(0001) has these doubts. The bound molecule has a bond far longer than in the gas (Ru–C, by 108%), so it's only loosely called whole. Its binding, and the barriers that count from it, are those of a molecule that has already opened or partly come apart. Its binding on SiO₂ has these doubts. ", "r²SCAN+rVV10": -0.98, "rev-vdW-DF2": -0.76, "optB88-vdW": -0.32}, {"member": "bare Mo(110)", "note": "Its binding on Mo(110) has these doubts. The bound molecule comes within 2.4 Å of its periodic image, so its energy includes that contact. The bound molecule has a bond far longer than in the gas (Ru–C, by 137%), so it's only loosely called whole. Its binding, and the barriers that count from it, are those of a molecule that has already opened or partly come apart. Its binding on SiO₂ has these doubts. ", "r²SCAN+rVV10": -3.31, "rev-vdW-DF2": -2.95, "optB88-vdW": -2.49}, {"member": "bare Pt(111)", "note": "Its binding on Pt(111) has these doubts. The bound molecule comes within 2.9 Å of its periodic image, so its energy includes that contact. The bound molecule has a bond far longer than in the gas (Ru–C, by 84%), so it's only loosely called whole. Its binding, and the barriers that count from it, are those of a molecule that has already opened or partly come apart. The program warned of the electronic state or energy of the bound molecule (unconfirmed nonmagnetic state). Its binding on SiO₂ has these doubts. ", "r²SCAN+rVV10": -2.34, "rev-vdW-DF2": -1.74, "optB88-vdW": -1.43}, {"member": "bare Ru(0001)", "note": "Its binding on Ru(0001) has these doubts. The bound molecule comes within 2.3 Å of its periodic image, so its energy includes that contact. The bound molecule has a bond far longer than in the gas (Ru–C, by 91%), so it's only loosely called whole. Its binding, and the barriers that count from it, are those of a molecule that has already opened or partly come apart. Its binding on SiO₂ has these doubts. ", "r²SCAN+rVV10": -2.14, "rev-vdW-DF2": -1.69, "optB88-vdW": -1.24}, {"member": "bare TiN(100)", "note": "Its binding on TiN(100) has these doubts. The bound molecule comes within 2.4 Å of its periodic image, so its energy includes that contact. The lowest pose, at -1.90 eV in r²SCAN+rVV10, has one of the molecule's own bonds open. It isn't taken as the bound molecule, as a reaction's path opens such a bond on its way. That can be easy, and a molecule that settles in that pose is held more firmly, and may face higher barriers, than is given. No result was reached for scission of its Ru–PhEt bond, which might be fast. Its binding on SiO₂ has these doubts. ", "r²SCAN+rVV10": 0.02, "rev-vdW-DF2": 0.12, "optB88-vdW": 0.23}, {"member": "bare W(110)", "note": "Its binding on W(110) has these doubts. The bound molecule comes within 2.2 Å of its periodic image, so its energy includes that contact. The bound molecule has a bond far longer than in the gas (Ru–C, by 66%), so it's only loosely called whole. Its binding, and the barriers that count from it, are those of a molecule that has already opened or partly come apart. Its binding on SiO₂ has these doubts. ", "r²SCAN+rVV10": -4.36, "rev-vdW-DF2": -3.71, "optB88-vdW": -2.98}, {"member": "bare cubic TaN(100), distorted", "note": "Its binding on TaN(100) has these doubts. The bound molecule has a bond far longer than in the gas (Ru–C, by 88%), so it's only loosely called whole. Its binding, and the barriers that count from it, are those of a molecule that has already opened or partly come apart. The single point of the bound molecule has a force of 0.17 eV/Å, where the run that made its structure had 0.03. That run had no spin, and the single point has moments. Its binding on SiO₂ has these doubts. Our TaN(100) has only three planes, which may be too few. ", "r²SCAN+rVV10": -1.74, "rev-vdW-DF2": -1.21, "optB88-vdW": -1.08}, {"member": "wurtzite CoO(0001) with 5.7 bridging OH per nm² (a model of cobalt's native oxide)", "note": "Its binding on oxidised Co has these doubts. The bound molecule comes within 2.7 Å of its periodic image, so its energy includes that contact. Its binding on SiO₂ has these doubts. On the cobalt oxide, rev-vdW-DF2 and optB88-vdW nearly close the slab's gap (to 0.1 and 0.2 eV, against 0.9 in r²SCAN+rVV10 and 2.6 in HSE06-D3(BJ)), so their values there deserve less trust. For two layers' loss by heat they put the products 0.4 to 1.1 eV (18 to 36%) below r²SCAN+rVV10's, where HSE06-D3(BJ) put them 0.3 eV above.", "r²SCAN+rVV10": 0.2, "rev-vdW-DF2": 0.31, "optB88-vdW": 0.38, "HSE06-D3(BJ)": 0.31}]}]}